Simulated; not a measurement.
{"material": "amorphous Si₈₀Al₂₀ oxide", "family": "silicate glasses and oxynitrides", "design": {"base": "Si", "second": "Al", "second_percent": 20, "third": null, "third_percent": 0, "fourth": null, "fourth_percent": 0, "nitrogen": 0}, "nominal_atomic_percent": {"Al": 6.9, "O": 65.52, "Si": 27.59}, "method": "One cell of this glass, which learned potentials quenched from the melt and DFT then relaxed. One cell's values scatter about the glass's. Springs kept the hot anions from pairing. So fast a quench leaves more disorder than a real glass has, and the composition may really crystallise or unmix. VASP then calculated the cells in r²SCAN+rVV10 at one k-point, without spin. A cell counts as relaxed if no force is over 0.15 eV/Å. A learned potential proposes how the ions follow a strain or a field, and directions in which it slides are pinned. That can leave one cell's modulus a fifth too high. The moduli are Voigt's averages, an upper bound. Neighbours are counted within 1.32 times the cation's usual distance to its three nearest anions, and their means are over the cations. The mean bond length averages each kind of bond's median. The formation energy is from the elements' crystals and molecules, whose runs had their own cutoff and k-meshes, with no correction. The electrons' responses are plain r²SCAN's. The spectrum is of independent electrons on a finer mesh, with the empty bands raised by HSE06's shift. Tauc's line is fitted where α is 30,000 to 200,000 per cm, and no gap is given where it ends well below the cells' lowest transitions. The index is at 633 nm, from ε∞ in a finite field, with that spectrum's dispersion.", "check_against_measurements": {"summary": "Against measurements on dense films and bulk glasses of oxides and oxynitrides, this method's mean error, and its root-mean-square error in a change, were: density 1% low and 5% (45 cases); Young's modulus 18% low and 21% (29 cases); index 1% high and 3% (34 cases); dielectric constant κ 3% low and 37% (76 cases); Tauc gap 13% low and 23% (31 cases, and 1 with no value). Over amorphous materials of all sorts, they were 1% high and 2% for 50 bond lengths, and 1% high and 13% for 53 coordination numbers. No formation energy or thermal conductivity was compared.", "properties": {"density": {"bar": "met", "least_change_taken_as_resolved": "12%"}, "Young's modulus": {"bar": "missed, with an error in a change of 21% (23% among films), against a bar of 11% and 64% for predicting no change", "least_change_taken_as_resolved": "26%"}, "refractive index": {"bar": "missed, with an error in a change of 4.1% among films, against a bar of 3.5% and 19% for predicting no change", "least_change_taken_as_resolved": "7%"}, "dielectric constant κ": {"bar": "missed, with an error in a change of 37% (45% among films), against a bar of 15% and 90% for predicting no change", "least_change_taken_as_resolved": "57%"}, "Tauc gap": {"bar": "missed, with an error in a change of 23%, against a bar of 9% and 39% for predicting no change", "least_change_taken_as_resolved": "26%"}, "mean bond length": {"bar": "missed, with an error in a change of 2.7% among films, against a bar of 2% and 22% for predicting no change", "least_change_taken_as_resolved": "4%"}, "mean coordination number": {"bar": "missed, with an error in a change of 13% (15% among films), against a bar of 10% and 69% for predicting no change", "least_change_taken_as_resolved": "17%"}}}, "atoms_in_the_cell": {"Al": 8, "O": 68, "Si": 28}, "density_g_per_cm3": 2.347, "youngs_modulus_gpa": 74.282, "mean_coordination": 4.028, "mean_bond_length_angstrom": 1.654, "formation_energy_ev_per_atom": -3.004, "bulk_modulus_gpa": 50.545, "shear_modulus_gpa": 29.593, "failures": [], "structure_from_the_learned_potential": {"cubic_cell_side_angstrom": 11.419, "positions_angstrom": {"Al": [[5.251, 4.995, 10.497], [5.072, 6.808, 8.462], [6.793, 9.247, 7.767], [11.101, 9.664, 10.37], [9.331, 3.288, 3.838], [1.678, 8.544, 0.34], [4.457, 4.297, 4.988], [9.746, 0.646, 3.767]], "O": [[0.204, 4.693, 5.651], [10.4, 2.094, 4.696], [6.104, 10.568, 8.59], [5.183, 4.984, 8.653], [2.144, 5.048, 1.966], [9.377, 9.094, 4.726], [10.209, 6.874, 1.002], [3.556, 0.122, 7.259], [9.134, 2.143, 7.041], [10.046, 6.65, 4.978], [8.289, 2.225, 0.041], [10.689, 3.013, 0.467], [6.296, 0.777, 10.753], [4.158, 9.671, 2.871], [5.802, 7.842, 7.051], [5.188, 7.756, 1.448], [3.994, 0.031, 9.833], [0.094, 3.111, 9.343], [0.883, 6.365, 3.806], [9.288, 2.023, 2.523], [10.212, 9.392, 7.275], [7.523, 8.18, 8.907], [2.214, 1.718, 8.833], [3.461, 7.32, 8.43], [1.472, 7.652, 1.732], [5.37, 6.915, 10.301], [3.871, 4.986, 0.046], [6.833, 1.294, 6.105], [10.988, 11.155, 2.987], [2.723, 4.382, 4.891], [6.178, 2.219, 1.56], [5.152, 3.463, 3.646], [8.45, 7.437, 2.894], [3.147, 8.953, 6.414], [3.024, 11.03, 4.778], [2.161, 6.379, 6.399], [10.233, 4.639, 3.364], [10.085, 0.014, 5.754], [3.425, 7.021, 3.276], [3.27, 8.502, 11.165], [3.603, 2.824, 1.605], [5.604, 9.575, 10.941], [4.591, 3.4, 6.452], [4.783, 2.224, 8.662], [6.216, 3.589, 10.733], [9.569, 6.872, 9.878], [8.107, 0.099, 4.11], [7.948, 7.903, 0.236], [7.635, 7.214, 5.433], [8.043, 3.405, 4.994], [5.604, 8.017, 4.18], [9.662, 9.378, 1.643], [0.415, 10.463, 9.069], [0.326, 1.823, 7.043], [0.533, 10.053, 0.532], [1.143, 10.563, 6.557], [7.744, 10.186, 6.412], [1.786, 3.39, 11.345], [1.042, 8.234, 7.793], [10.108, 0.396, 0.63], [0.399, 7.967, 10.602], [4.55, 0.891, 3.053], [0.115, 5.293, 10.775], [5.633, 10.715, 4.844], [6.963, 3.461, 7.546], [9.418, 9.492, 10.213], [1.836, 3.961, 7.476], [5.298, 5.767, 5.529]], "Si": [[10.405, 1.588, 6.25], [3.651, 1.038, 8.609], [0.3, 3.686, 10.843], [7.715, 2.649, 6.378], [10.72, 10.593, 1.528], [2.88, 4.078, 0.905], [11.062, 5.55, 4.391], [10.796, 6.684, 10.915], [6.019, 7.158, 5.486], [9.592, 1.921, 0.89], [4.337, 10.955, 3.848], [9.395, 9.983, 6.047], [4.577, 8.096, 2.925], [9.032, 7.9, 1.459], [2.005, 6.489, 2.674], [8.549, 8.141, 10.124], [5.352, 3.493, 7.812], [6.671, 2.212, 0.02], [8.862, 7.565, 4.457], [7.022, 11.372, 5.264], [2.748, 10.535, 6.281], [5.531, 10.948, 10.056], [4.873, 2.395, 2.508], [0.369, 9.687, 7.677], [4.836, 8.192, 11.329], [2.469, 7.696, 7.248], [1.128, 2.689, 8.171], [1.777, 4.832, 6.086]]}}, "structure_relaxed_by_dft": {"cubic_cell_side_angstrom": 11.393, "positions_angstrom": {"Al": [[5.243, 5.0, 10.47], [5.071, 6.793, 8.436], [6.769, 9.232, 7.74], [11.059, 9.659, 10.353], [9.301, 3.282, 3.82], [1.675, 8.531, 0.333], [4.453, 4.28, 4.983], [9.72, 0.642, 3.763]], "O": [[0.202, 4.668, 5.64], [10.369, 2.096, 4.684], [6.104, 10.563, 8.563], [5.16, 4.972, 8.631], [2.134, 5.019, 1.969], [9.362, 9.075, 4.711], [10.177, 6.847, 0.993], [3.543, 0.121, 7.238], [9.127, 2.154, 7.041], [10.024, 6.632, 4.987], [8.283, 2.225, 0.024], [10.683, 2.998, 0.469], [6.278, 0.785, 10.731], [4.141, 9.648, 2.859], [5.774, 7.837, 7.029], [5.181, 7.726, 1.44], [3.98, 0.014, 9.814], [0.084, 3.099, 9.313], [0.88, 6.352, 3.804], [9.269, 2.013, 2.514], [10.178, 9.369, 7.268], [7.477, 8.155, 8.884], [2.214, 1.715, 8.825], [3.461, 7.304, 8.414], [1.473, 7.617, 1.71], [5.37, 6.898, 10.274], [3.863, 4.999, 0.046], [6.829, 1.286, 6.111], [10.969, 11.121, 3.001], [2.723, 4.37, 4.881], [6.187, 2.216, 1.561], [5.153, 3.469, 3.635], [8.424, 7.401, 2.896], [3.134, 8.935, 6.39], [2.997, 11.017, 4.753], [2.145, 6.371, 6.381], [10.203, 4.635, 3.348], [10.048, 0.022, 5.746], [3.42, 6.995, 3.272], [3.267, 8.483, 11.13], [3.616, 2.821, 1.586], [5.608, 9.553, 10.916], [4.594, 3.364, 6.432], [4.779, 2.211, 8.657], [6.21, 3.601, 10.714], [9.536, 6.854, 9.842], [8.081, 0.098, 4.095], [7.913, 7.873, 0.237], [7.617, 7.204, 5.44], [8.023, 3.399, 4.989], [5.6, 7.995, 4.162], [9.637, 9.346, 1.644], [0.407, 10.457, 9.054], [0.347, 1.817, 7.015], [0.536, 10.026, 0.541], [1.123, 10.54, 6.531], [7.719, 10.157, 6.391], [1.796, 3.387, 11.297], [1.041, 8.223, 7.793], [10.087, 0.383, 0.631], [0.389, 7.961, 10.575], [4.543, 0.894, 3.043], [0.121, 5.283, 10.738], [5.604, 10.69, 4.845], [6.953, 3.458, 7.549], [9.38, 9.473, 10.186], [1.847, 3.957, 7.468], [5.281, 5.749, 5.528]], "Si": [[10.389, 1.593, 6.239], [3.644, 1.028, 8.593], [0.303, 3.677, 10.809], [7.705, 2.647, 6.379], [10.699, 10.558, 1.541], [2.879, 4.071, 0.894], [11.033, 5.533, 4.386], [10.768, 6.67, 10.878], [6.001, 7.143, 5.476], [9.577, 1.912, 0.883], [4.319, 10.933, 3.836], [9.37, 9.96, 6.034], [4.567, 8.073, 2.913], [9.0, 7.869, 1.459], [1.999, 6.465, 2.669], [8.512, 8.12, 10.098], [5.341, 3.48, 7.801], [6.664, 2.217, 0.015], [8.842, 7.545, 4.456], [6.999, 11.343, 5.255], [2.729, 10.516, 6.255], [5.526, 10.925, 10.032], [4.878, 2.393, 2.5], [0.361, 9.672, 7.665], [4.832, 8.171, 11.297], [2.463, 7.682, 7.235], [1.133, 2.684, 8.154], [1.775, 4.821, 6.075]]}}, "run_times": ["melt and quench on the learned potential PET-MAD-S 1.6 (with VASP's single points, to correct its pressure), 5 runs (96 to 104 atoms): 5,149 to 7,166 s each on 4 vCPUs (AMD EPYC).", "r²SCAN+rVV10 relaxation in VASP, 6 runs (96 to 104 atoms): 225 to 411 s each on 16 vCPUs (AMD EPYC, Intel Xeon).", "r²SCAN response to a field in VASP, 4 runs (96 to 104 atoms): 1,083 to 2,216 s each on 16 vCPUs (AMD EPYC).", "r²SCAN response to a field in VASP (again, by damped steps, as the Born charges had missed their sum rule), 2 runs (96 to 104 atoms): 1,310 to 2,648 s each on 16 vCPUs (AMD EPYC).", "r²SCAN+rVV10 force constants in VASP, 4 runs (96 to 104 atoms): 459 to 755 s each on 16 vCPUs (AMD EPYC).", "r²SCAN+rVV10 elastic constants in VASP, 6 runs (96 to 104 atoms): 609 to 1,223 s each on 16 vCPUs (AMD EPYC, Intel Xeon).", "HSE06 levels in VASP, 4 runs (96 to 104 atoms): 126 to 217 s each on 16 vCPUs (AMD EPYC).", "r²SCAN optical spectrum in VASP, 4 runs (96 to 104 atoms): 370 to 792 s each on 16 vCPUs (AMD EPYC, Intel Xeon).", "melt and quench on the learned potential PET-MAD-S 1.6 (104 atoms): 3,720 s on 4 vCPUs (Intel Xeon)."]}